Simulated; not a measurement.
{"formula": "K2Hg3Sn2S8", "space_group": "Aea2", "property": "the band gap in the modified Becke–Johnson potential, a semilocal stand-in for a hybrid", "method": {"name": "the mBJ potential, starting from the crystal as relaxed in r²SCAN+rVV10", "program": "VASP 6.6.1", "run_in": "mBJ", "in_general": "Tran and Blaha's potential (2009) is made for gaps. It is self-consistent on the ground state's structure and magnetic order, without spin–orbit coupling. In our tests against measured gaps, it erred by 0.2 eV without bias for 29 common s–p semiconductors, where r²SCAN was 0.55 too low. mBJ averaged 0.7 too low for wide-gap insulators, 0.4 for empty d shells and 1.3 for copper(I). Open d shells can be far off. VASP gives the potential and its levels, and our own scripts find the band edges.", "caveats": ["The authors of mBJ fitted its two parameters to the measured band gaps of 23 solids, and this crystal may have been among them."]}, "values": {"band_gap_in_mBJ_in_eV": 2.15, "excess_of_the_least_direct_gap_over_the_band_gap_in_mBJ_in_eV": 0.66}, "structure": {"cell": {"a": 19.596, "b": 9.959, "c": 8.32}, "sites": [["K", "8b", 0.1203, 0.213, 0], ["Hg", "4a", 0, 0, 0.3497], ["Hg", "8b", 0.2448, 0.4648, 0.1837], ["Sn", "8b", 0.1315, 0.2188, 0.5017], ["S", "8b", 0.0275, 0.2308, 0.3432], ["S", "8b", 0.124, 0.0163, 0.6608], ["S", "8b", 0.1331, 0.4212, 0.6614], ["S", "8b", 0.2308, 0.2158, 0.343]], "relaxed_in": "r²SCAN+rVV10", "starting_structure": "a measured one from the Crystallography Open Database"}, "notes_on_the_results": {"notes": ["Band gap in mBJ, by VASP, on the structure that r²SCAN+rVV10 gave: 2.15 eV, indirect, from the zone-boundary point k = (0, 1, 0) to Γ. The least direct gap is 2.80 eV, at Γ. Here k is in the reciprocal axes of the conventional cell.", "The potential's strength c, which follows from the cell's mean of |∇ρ|/ρ, is 1.30. Becke and Johnson's own potential has c = 1.", "Band gap in r²SCAN+rVV10 itself, by our DFT code in the ground state: 1.55 eV, indirect, from the zone-boundary point k = (0, 1, 0) to Γ."]}, "run_times": {"this_calculation": ["VASP, mBJ ground state and band-edge search (30 atoms, 16 k-points): 35 min on 16 vCPUs (AMD EPYC)."]}}